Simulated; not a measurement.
{"material": "Sb on α-Ga₂O₃(0001)", "family": "contacts to zinc oxide and gallium oxide", "design": {"semiconductor": "alpha-Ga2O3", "face": "(0001)", "contact": "Sb"}, "name": "Sb on α-Ga₂O₃(0001)", "semiconductor": "alpha-Ga2O3", "semiconductor_face": "(0001)", "contact": "Sb", "contact_structure": "arsenic type", "contact_space_group": "R-3m", "spin": "none, so any magnetic order is left out", "terminating_element": null, "segregated_element": null, "method": "Periodic cells of alternating semiconductor and contact, each with two interfaces and its own orientation of the contact, which takes the strain. The learned potential PET-MAD chose each cell's endings and arrangement. Our DFT code then relaxed all but the semiconductor's middle in r²SCAN (PAW, 480 eV). A barrier joins r²SCAN's Fermi level to the bulk's HSE06 band edges through the electrostatic potential in that middle, with spin–orbit coupling in the valence edge. It and the interface energy are means of the cell's two interfaces. The interface energy is against the bulk semiconductor and the strained contact, whose strain energy is the learned potential's, at the chemical potentials given, which are in the middle of any range that is left free, and against the pure element for any added atoms. That with no reservoir has each cell at the potentials that favour it least, of those that the two crystals allow. A relaxation has settled once its forces are under 0.12 eV/Å and the next step promises under 0.03 eV, or once they are under 0.35 eV/Å and two steps have gained under 0.03 eV.", "check_against_measurements": {"summary": "This method failed its comparison with measurements on such contacts. Against published electron barriers of 28 contacts on ZnO and β-Ga₂O₃, it was 0.57 eV off (root mean square), and 0.28 eV too low on average. The difference between two contacts was 0.75 eV off, which is worse than the 0.25 eV of predicting none, as it makes barriers vary with the metal far more than measured ones do. Compounds and interface energies are unchecked. That comparison came before the search was made to favour stoichiometric faces, and a rerun of most of its cases was still worse than predicting none. The calculated gaps of ZnO and β-Ga₂O₃ are only 2.50 and 4.19 eV, against a measured 3.35 (as quoted in Allen's thesis, University of Canterbury, 2008) and 4.88 (as quoted by Mock et al., Physical Review B 96, 245205, 2017), so hole barriers are probably too low. So these values are this method's, and aren't known to be a real contact's.", "properties": {}}, "notes": ["with one cell, the barrier is that of the arrangement found, and another search could give a different one", "every interface is clean and at 0 K; the search lets the outer 3 to 4 Å of each crystal mix, which for a reactive metal can take up most or all of the contact, as that may be only 11 Å thick", "the search is short and can miss the lowest arrangement, and the barriers have no image lowering or band bending", "the k-mesh is shifted to leave out the zone's centre, so states at a band's very edge aren't sampled; a negative barrier means that the Fermi level lies in the band, and its size is rough", "VASP supplied the band edges' small steps from the k-mesh to the true extrema, and the spin–orbit shift", "in choosing the cells, any more or less O than a stoichiometric face has was priced at whichever end of the semiconductor's range of chemical potentials favours it least"], "electron_barrier_eV": 1.71, "hole_barrier_eV": 2.91, "hse06_band_gap_eV": 4.62, "interface_energy_J_per_m2": 1.19, "interface_energy_with_no_reservoir_J_per_m2": 1.19, "values_are": "means over the cells", "cells_without_a_result": 0, "barrier_standard_error_eV": 0.27, "barrier_standard_error_is": "from the 0.27 eV by which such a contact's cells usually scatter", "chemical_potentials_against_the_elements_eV": {"Ga": -2.59, "O": -1.72, "Sb": 0.0}, "cells": [{"contact_face": "(0001)", "contact_strains_percent": [-0.6, -0.6], "area_angstrom2": 64.5, "formula": "Ga60O90Sb32", "electron_barrier_eV": 1.71, "hole_barrier_eV": 2.91, "interface_energy_J_per_m2": 1.19, "rough_electron_barriers_at_the_semiconductors_upper_and_lower_faces_from_the_field_in_its_middle_eV": [1.55, 1.88], "k_mesh": [4, 4, 1], "largest_force_eV_per_angstrom": 0.066, "relaxation_settled": true, "thickest_mixed_layer_angstrom": 0.0, "contact_atoms": 32, "contact_atoms_over_3.6_angstrom_from_the_semiconductors": 24, "structure_from_the_learned_potential": {"lattice_angstrom": [[0.0, 8.633, 0.0], [-7.476, -4.317, 0.0], [-1.764, 0.299, 39.706]], "species": ["Sb", "Sb", "Sb", "Sb", "Sb", "Sb", "Sb", "Sb", "Ga", "Ga", "Ga", "O", "O", "O", "O", "O", "O", "O", "O", "O", "Ga", "Ga", "Ga", "Ga", "Ga", "Ga", "O", "O", "O", "O", "O", "O", "O", "O", "O", "Ga", "Ga", "Ga", "Ga", "Ga", "Ga", "O", "O", "O", "O", "O", "O", "O", "O", "O", "Ga", "Ga", "Ga", "Ga", "Ga", "Ga", "O", "O", "O", "O", "O", "O", "O", "O", "O", "Ga", "Ga", "Ga", "Ga", "Ga", "Ga", "O", "O", "O", "O", "O", "O", "O", "O", "O", "Ga", "Ga", "Ga", "Ga", "Ga", "Ga", "O", "O", "O", "O", "O", "O", "O", "O", "O", "Ga", "Ga", "Ga", "Ga", "Ga", "Ga", "O", "O", "O", "O", "O", "O", "O", "O", "O", "Ga", "Ga", "Ga", "Ga", "Ga", "Ga", "O", "O", "O", "O", "O", "O", "O", "O", "O", "Ga", "Ga", "Ga", "Ga", "Ga", "Ga", "O", "O", "O", "O", "O", "O", "O", "O", "O", "Ga", "Ga", "Ga", "Ga", "Ga", "Ga", "O", "O", "O", "O", "O", "O", "O", "O", "O", "Ga", "Ga", "Ga", "Sb", "Sb", "Sb", "Sb", "Sb", "Sb", "Sb", "Sb", "Sb", "Sb", "Sb", "Sb", "Sb", "Sb", "Sb", "Sb", "Sb", "Sb", "Sb", "Sb", "Sb", "Sb", "Sb", "Sb"], "cartesian_positions_angstrom": [[-0.729, 4.048, -13.569], [-4.437, -2.493, -13.567], [-0.685, -0.334, -13.554], [-4.454, 1.848, -13.45], [-6.96, -2.416, -12.101], [-3.146, -0.41, -12.058], [-3.196, 4.034, -11.969], [-6.972, 1.848, -11.939], [-7.457, -1.475, -9.304], [-2.512, -1.412, -9.284], [-4.98, 2.884, -9.006], [-0.815, 4.412, -9.043], [-5.83, 4.446, -9.024], [-0.74, 7.129, -9.014], [-3.416, 5.696, -9.013], [-5.919, 1.37, -9.001], [-3.205, 2.82, -8.997], [-5.693, -1.498, -8.98], [-0.95, 1.37, -8.978], [-3.327, 0.138, -8.913], [-2.466, 4.325, -8.105], [-0.012, -0.005, -8.09], [-4.994, -0.008, -8.055], [-0.009, 5.742, -7.755], [-4.983, -2.872, -7.739], [-2.482, 1.442, -7.705], [-6.697, 2.969, -6.782], [-4.044, 4.312, -6.776], [-1.712, 5.638, -6.761], [-6.526, 0.012, -6.74], [-6.698, -2.992, -6.742], [-1.726, 2.988, -6.739], [-4.216, 1.353, -6.736], [-1.528, 0.002, -6.725], [-4.226, -1.343, -6.721], [0.007, 2.876, -5.89], [-2.491, -1.447, -5.889], [-4.991, 2.886, -5.862], [-4.984, -0.001, -5.3], [-7.485, -4.308, -5.317], [-2.483, 4.31, -5.32], [-3.252, -0.131, -4.478], [-0.754, 1.569, -4.479], [-3.47, 2.888, -4.48], [-5.752, 4.186, -4.486], [-3.243, 5.873, -4.49], [-5.963, -1.435, -4.478], [-0.758, 4.186, -4.481], [-5.736, 1.565, -4.476], [-0.975, 7.196, -4.489], [-2.492, 1.439, -3.657], [-4.984, -2.878, -3.657], [0.0, 5.755, -3.657], [0.0, 2.878, -3.064], [-2.492, -1.439, -3.064], [-4.984, 2.878, -3.064], [-6.72, 0.128, -2.24], [-1.736, 2.75, -2.24], [-6.498, -2.878, -2.24], [-1.736, 0.128, -2.24], [-4.228, -1.567, -2.24], [-1.513, 5.755, -2.24], [-4.228, 4.445, -2.24], [-6.72, 2.75, -2.24], [-4.005, 1.439, -2.24], [-4.984, 0.0, -1.417], [-7.476, -4.316, -1.417], [-2.492, 4.316, -1.417], [-2.492, 1.439, -0.823], [-4.984, 5.755, -0.823], [-7.476, 1.439, -0.823], [-0.757, 1.311, 0.0], [-5.741, -1.311, 0.0], [-0.979, 4.316, 0.0], [-3.249, 5.627, 0.0], [-0.757, 7.322, 0.0], [-3.471, 0.0, 0.0], [-5.741, 1.311, 0.0], [-3.249, 3.006, 0.0], [-5.963, 4.316, 0.0], [0.0, 2.878, 0.823], [-2.492, -1.439, 0.823], [-4.984, 2.878, 0.823], [-4.984, 0.0, 1.417], [-7.476, -4.316, 1.417], [-2.492, 4.316, 1.417], [-4.228, 1.567, 2.24], [-6.72, -0.128, 2.24], [-4.005, -1.439, 2.24], [-6.72, -2.75, 2.24], [-1.736, -0.128, 2.24], [-6.498, 2.878, 2.24], [-1.736, 5.884, 2.24], [-4.228, 4.188, 2.24], [-1.513, 2.878, 2.24], [-2.492, 1.439, 3.064], [-4.984, -2.878, 3.064], [0.0, 5.755, 3.064], [0.0, 2.878, 3.657], [-2.492, -1.439, 3.657], [-4.984, 2.878, 3.657], [-5.741, -1.57, 4.485], [-3.246, 0.13, 4.485], [-5.965, 1.44, 4.484], [-0.757, 7.064, 4.487], [-5.739, 4.446, 4.487], [-0.98, 1.44, 4.487], [-3.249, 2.748, 4.488], [-0.755, 4.446, 4.489], [-3.471, 5.757, 4.488], [-4.984, 0.0, 5.288], [-7.477, -4.316, 5.284], [-2.492, 4.317, 5.303], [-2.493, 1.441, 5.909], [-4.983, -2.877, 5.909], [-0.001, 5.755, 5.909], [-6.494, -0.007, 6.722], [-4.222, -1.304, 6.722], [-4.235, 1.313, 6.724], [-1.732, 3.007, 6.73], [-6.708, 3.008, 6.728], [-1.737, 5.631, 6.732], [-1.517, -0.009, 6.728], [-6.726, -2.997, 6.729], [-4.006, 4.314, 6.732], [-2.498, 7.192, 7.56], [-4.978, 2.876, 7.56], [-0.0, 2.885, 7.559], [-7.476, 4.317, 8.092], [-4.984, 0.001, 8.106], [-2.492, 4.318, 8.138], [-3.267, 5.879, 8.974], [-3.455, 2.866, 8.972], [-0.751, 4.209, 8.972], [-0.939, 7.201, 9.002], [-5.765, 4.22, 9.004], [-0.77, 1.533, 9.0], [-3.274, -0.094, 9.014], [-5.755, 1.53, 9.015], [-5.92, -1.431, 9.014], [-2.495, 1.458, 9.98], [-0.011, 5.745, 9.982], [-4.967, 5.753, 9.983], [-2.494, 7.171, 10.334], [-4.96, 2.89, 10.334], [-0.019, 2.894, 10.332], [-1.672, 2.764, 11.221], [-1.555, 5.804, 11.222], [-4.247, 4.386, 11.224], [-1.773, 0.058, 11.228], [-6.541, -2.805, 11.23], [-6.636, 2.754, 11.233], [-6.759, 0.059, 11.271], [-4.045, 1.511, 11.27], [-4.145, -1.566, 11.273], [-7.475, 4.318, 11.21], [-4.983, 0.002, 11.276], [-2.49, 4.318, 11.653], [-6.176, -2.149, 14.25], [-6.197, 2.108, 14.254], [-2.504, -0.011, 14.257], [-2.469, 4.301, 14.454], [-1.197, 6.51, 15.806], [-5.014, 4.295, 15.804], [-1.184, 2.094, 15.8], [-4.959, -0.016, 15.857], [-7.451, -0.015, 18.245], [-3.715, 2.14, 18.244], [-7.456, 4.306, 18.266], [-3.716, 6.46, 18.248], [-2.477, -0.016, 19.767], [-6.204, -2.167, 19.768], [-2.467, 4.296, 19.764], [-6.205, 2.139, 19.76], [-1.224, 2.142, 22.246], [-4.971, 0.004, 22.231], [-1.225, 6.457, 22.218], [-4.954, 4.302, 22.221], [-3.723, 6.476, 23.724], [-7.44, 4.277, 23.738], [-3.716, 2.154, 23.757], [-7.464, -0.009, 23.752]]}, "structure_relaxed_in_r2scan": {"lattice_angstrom": [[0.0, 8.633, 0.0], [-7.476, -4.317, 0.0], [-1.737, 0.365, 39.742]], "species": ["Sb", "Sb", "Sb", "Sb", "Sb", "Sb", "Sb", "Sb", "Ga", "Ga", "Ga", "O", "O", "O", "O", "O", "O", "O", "O", "O", "Ga", "Ga", "Ga", "Ga", "Ga", "Ga", "O", "O", "O", "O", "O", "O", "O", "O", "O", "Ga", "Ga", "Ga", "Ga", "Ga", "Ga", "O", "O", "O", "O", "O", "O", "O", "O", "O", "Ga", "Ga", "Ga", "Ga", "Ga", "Ga", "O", "O", "O", "O", "O", "O", "O", "O", "O", "Ga", "Ga", "Ga", "Ga", "Ga", "Ga", "O", "O", "O", "O", "O", "O", "O", "O", "O", "Ga", "Ga", "Ga", "Ga", "Ga", "Ga", "O", "O", "O", "O", "O", "O", "O", "O", "O", "Ga", "Ga", "Ga", "Ga", "Ga", "Ga", "O", "O", "O", "O", "O", "O", "O", "O", "O", "Ga", "Ga", "Ga", "Ga", "Ga", "Ga", "O", "O", "O", "O", "O", "O", "O", "O", "O", "Ga", "Ga", "Ga", "Ga", "Ga", "Ga", "O", "O", "O", "O", "O", "O", "O", "O", "O", "Ga", "Ga", "Ga", "Ga", "Ga", "Ga", "O", "O", "O", "O", "O", "O", "O", "O", "O", "Ga", "Ga", "Ga", "Sb", "Sb", "Sb", "Sb", "Sb", "Sb", "Sb", "Sb", "Sb", "Sb", "Sb", "Sb", "Sb", "Sb", "Sb", "Sb", "Sb", "Sb", "Sb", "Sb", "Sb", "Sb", "Sb", "Sb"], "cartesian_positions_angstrom": [[-0.729, 4.058, -13.624], [-4.428, -2.506, -13.576], [-0.653, -0.318, -13.569], [-4.454, 1.832, -13.466], [-6.953, -2.378, -12.102], [-3.11, -0.417, -12.058], [-3.174, 4.022, -12.001], [-6.974, 1.855, -11.963], [-7.455, -1.487, -9.328], [-2.52, -1.404, -9.321], [-4.981, 2.888, -8.989], [-0.809, 4.398, -9.017], [-5.833, 4.448, -9.004], [-0.754, 7.132, -8.989], [-3.412, 5.706, -8.984], [-5.913, 1.373, -8.976], [-3.208, 2.819, -8.968], [-5.698, -1.493, -8.961], [-0.95, 1.37, -8.956], [-3.329, 0.136, -8.892], [-2.465, 4.327, -8.093], [-0.016, -0.006, -8.078], [-4.995, -0.008, -8.041], [-0.011, 5.741, -7.75], [-4.984, -2.868, -7.732], [-2.482, 1.441, -7.696], [-6.7, 2.968, -6.769], [-4.047, 4.314, -6.765], [-1.711, 5.634, -6.744], [-6.527, 0.016, -6.725], [-6.699, -2.994, -6.729], [-1.73, 2.988, -6.723], [-4.214, 1.351, -6.72], [-1.528, 0.004, -6.708], [-4.23, -1.342, -6.706], [0.007, 2.876, -5.889], [-2.492, -1.448, -5.888], [-4.992, 2.886, -5.856], [-4.984, -0.001, -5.296], [-7.486, -4.308, -5.314], [-2.482, 4.309, -5.316], [-3.253, -0.13, -4.472], [-0.754, 1.568, -4.473], [-3.47, 2.889, -4.474], [-5.753, 4.186, -4.481], [-3.243, 5.872, -4.484], [-5.963, -1.434, -4.472], [-0.758, 4.188, -4.476], [-5.737, 1.565, -4.47], [-0.974, 7.195, -4.483], [-2.492, 1.439, -3.657], [-4.984, -2.878, -3.657], [0.0, 5.755, -3.657], [0.0, 2.878, -3.064], [-2.492, -1.439, -3.064], [-4.984, 2.878, -3.064], [-6.72, 0.128, -2.24], [-1.736, 2.75, -2.24], [-6.498, -2.878, -2.24], [-1.736, 0.128, -2.24], [-4.228, -1.567, -2.24], [-1.513, 5.755, -2.24], [-4.228, 4.445, -2.24], [-6.72, 2.75, -2.24], [-4.005, 1.439, -2.24], [-4.984, 0.0, -1.417], [-7.476, -4.316, -1.417], [-2.492, 4.316, -1.417], [-2.492, 1.439, -0.823], [-4.984, 5.755, -0.823], [-7.476, 1.439, -0.823], [-0.757, 1.311, 0.0], [-5.741, -1.311, 0.0], [-0.979, 4.316, 0.0], [-3.249, 5.627, 0.0], [-0.757, 7.322, 0.0], [-3.471, 0.0, 0.0], [-5.741, 1.311, 0.0], [-3.249, 3.006, 0.0], [-5.963, 4.316, 0.0], [0.0, 2.878, 0.823], [-2.492, -1.439, 0.823], [-4.984, 2.878, 0.823], [-4.984, 0.0, 1.417], [-7.476, -4.316, 1.417], [-2.492, 4.316, 1.417], [-4.228, 1.567, 2.24], [-6.72, -0.128, 2.24], [-4.005, -1.439, 2.24], [-6.72, -2.75, 2.24], [-1.736, -0.128, 2.24], [-6.498, 2.878, 2.24], [-1.736, 5.884, 2.24], [-4.228, 4.188, 2.24], [-1.513, 2.878, 2.24], [-2.492, 1.439, 3.064], [-4.984, -2.878, 3.064], [0.0, 5.755, 3.064], [0.0, 2.878, 3.657], [-2.492, -1.439, 3.657], [-4.984, 2.878, 3.657], [-5.741, -1.57, 4.48], [-3.246, 0.13, 4.48], [-5.965, 1.441, 4.48], [-0.757, 7.065, 4.482], [-5.74, 4.445, 4.481], [-0.98, 1.44, 4.481], [-3.249, 2.749, 4.483], [-0.756, 4.445, 4.483], [-3.471, 5.756, 4.483], [-4.984, 0.0, 5.285], [-7.476, -4.317, 5.281], [-2.492, 4.316, 5.302], [-2.493, 1.441, 5.904], [-4.982, -2.878, 5.904], [-0.001, 5.754, 5.905], [-6.496, -0.008, 6.712], [-4.221, -1.306, 6.712], [-4.235, 1.313, 6.712], [-1.731, 3.006, 6.721], [-6.708, 3.006, 6.717], [-1.737, 5.631, 6.722], [-1.518, -0.01, 6.717], [-6.725, -2.996, 6.717], [-4.008, 4.314, 6.722], [-2.497, 7.191, 7.551], [-4.979, 2.875, 7.552], [-0.0, 2.884, 7.551], [-7.476, 4.317, 8.083], [-4.984, 0.0, 8.096], [-2.492, 4.317, 8.135], [-3.27, 5.88, 8.953], [-3.457, 2.862, 8.953], [-0.749, 4.209, 8.953], [-0.941, 7.198, 8.981], [-5.762, 4.219, 8.981], [-0.772, 1.534, 8.98], [-3.272, -0.096, 8.991], [-5.757, 1.531, 8.992], [-5.923, -1.434, 8.992], [-2.496, 1.457, 9.969], [-0.013, 5.743, 9.969], [-4.966, 5.75, 9.969], [-2.494, 7.168, 10.316], [-4.959, 2.89, 10.317], [-0.022, 2.893, 10.316], [-1.676, 2.773, 11.193], [-1.563, 5.795, 11.195], [-4.236, 4.382, 11.195], [-1.771, 0.055, 11.198], [-6.544, -2.81, 11.198], [-6.638, 2.755, 11.2], [-6.758, 0.057, 11.241], [-4.047, 1.508, 11.241], [-4.147, -1.565, 11.241], [-7.476, 4.316, 11.201], [-4.984, 0.0, 11.271], [-2.491, 4.317, 11.683], [-6.199, -2.177, 14.321], [-6.213, 2.078, 14.321], [-2.526, -0.039, 14.326], [-2.497, 4.265, 14.463], [-1.22, 6.474, 15.86], [-5.036, 4.275, 15.868], [-1.2, 2.073, 15.864], [-4.978, -0.037, 15.945], [-7.459, -0.0, 18.3], [-3.704, 2.154, 18.303], [-7.45, 4.32, 18.319], [-3.703, 6.466, 18.298], [-2.464, 0.002, 19.826], [-6.187, -2.136, 19.82], [-2.46, 4.323, 19.837], [-6.194, 2.161, 19.816], [-1.218, 2.137, 22.243], [-4.968, 0.014, 22.216], [-1.222, 6.45, 22.224], [-4.955, 4.309, 22.218], [-3.72, 6.499, 23.726], [-7.429, 4.289, 23.749], [-3.708, 2.173, 23.758], [-7.445, -0.009, 23.754]]}}], "run_times": ["structure search with the learned potential PET-MAD (182 atoms): 1,015 s on 16 vCPUs (AMD EPYC).", "r²SCAN relaxation in our DFT code (182 atoms): 280 s on 16 vCPUs (Intel Xeon).", "r²SCAN single point in our DFT code (182 atoms): 652 s on 16 vCPUs (AMD EPYC)."]}